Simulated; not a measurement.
{"formula": "NH4InI4", "space_group": "I4_1/a", "property": "Bader charges", "method": {"name": "r²SCAN+rVV10, with Bader's analysis of the density", "program": "our DFT code", "known_error": "In our tests on over 100 crystals, our DFT code's and VASP's mean charges of an element differed by 0.01 e in the median, and by about 0.3 e at most, in perchlorates, where our DFT code's match a calculation with all the electrons."}, "notes": ["A Bader charge is not an oxidation state: in a salt it's usually smaller, and in an alloy it also counts how the atoms share the space.", "Our own script averages the atoms' charges, and gives any maximum of the density on a bond between two like atoms of a non-metal or metalloid to those atoms.", "The values leave out spin–orbit coupling.", "The remaining notes are on the crystal's structure and ground state.", "In a crystal of molecules, the gap in r²SCAN+rVV10 was typically 35 to 45% narrower than by G₀W₀ in our tests.", "With spin–orbit coupling a gap in r²SCAN+rVV10 is usually too narrow, so it needn't be nearer the real one than the gap without."], "values": {"mean_charges_e": {"N": -1.14, "H": 0.48, "In": 1.19, "I": -0.49}, "mean_basin_volumes_Å3": {"N": 15.4, "H": 3.4, "In": 20.5, "I": 52.4}}, "structure": {"origin_choice": 2, "cell": {"a": 7.798, "c": 17.405}, "sites": [["N", "4a", 0, 0.25, 0.125], ["H", "16f", 0.0373, 0.1493, 0.1592], ["In", "4b", 0, 0.25, 0.625], ["I", "16f", 0.1631, 0.4989, 0.7092]], "relaxed_in": "r²SCAN+rVV10", "starting_structure": "a calculated one, made by putting other elements into a structure from the Materials Project or the Crystallography Open Database and relaxing it with the learned potential PET-OMat"}, "ground_state": {"method": "r²SCAN+rVV10", "program": "our DFT code", "energy_above_hull_meV_per_atom": 1, "magnetic_order": "none"}, "notes_on_the_results": {"notes": ["The basins leave out 2% of the cell, where the density is under 0.001 electrons per bohr³."]}, "run_times": {"this_property": ["Our DFT code, r²SCAN+rVV10 single point with Bader charges (20 atoms, 75 k-points): 10 s on 16 vCPUs (AMD EPYC)."]}}